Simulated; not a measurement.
{"formula": "Mg2Ag6Ga", "space_group": "P4_2/mnm", "property": "optical response and colour of a metal", "method": {"name": "r²SCAN", "program": "dft", "known_error": "In our tests on 21 metals, its reflectance near 633 nm missed the measured one by 4 percentage points in the median, but by 19 to 28 in copper, TiN and AuAl₂, and in an earlier test by 38 in VN."}, "notes": ["The spectrum is that of independent particles, without local fields or spin–orbit coupling. The free electrons' damping isn't calculated, but taken as 0.1 eV. The transitions between bands are smeared by 0.1 eV, and their lifetimes, which would smooth peaks and dips, are left out.", "A reflectance is a flat surface's at normal incidence, and the colour is that of its mirror reflection in daylight. They and ε are means over polarisations. The film is free-standing and has that mean ε, and the sunlight is AM1.5G. The sphere is far smaller than the wavelength, and a value for a range is a mean over photon energy.", "r²SCAN puts the filled d bands of Ag too high, so any transitions from them begin too low, in a true metal by some tenths of an eV.", "The lowest plasmon is taken as the first energy at which ε₁ rises through zero with an ε₂ under 2, or under 5 if that zero is sharp. The strongest peak of energy loss can lie far higher. Over 8 eV ε₁ often grazes zero, so the plasmon can be many eV wide, and another zero could have counted. Its energy hasn't been tested against measurement."], "values": {"unscreened_plasma_energy_of_free_electrons_eV": 6.38, "least_unscreened_plasma_energy_over_polarisations_eV": 5.93, "polarisation_of_plasmon_and_onset": "along c", "lowest_plasmon_eV": 8.07, "interband_onset_eV": null, "reflectance_percent": {"450 nm": 68, "550 nm": 70, "633 nm": 75, "650 nm": 76}, "permittivity_at_633_nm": {"ε1": -16, "ε2": 12}, "interband_ε2": {"0.5 eV": 90, "0.75 eV": 61, "1 eV": 49, "1.25 eV": 25, "1.5 eV": 15, "2 eV": 11, "3 eV": 7.7, "5 eV": 3.2}, "plasmonic_quality_−ε1/ε2_at_633_nm": 1.3, "colour_CIELAB": {"L*": 87, "a*": 2, "b*": 2, "C*": 3}, "sunlight_absorbed_by_an_opaque_piece_percent": 21, "daylight_through_a_10_nm_film_percent": 30, "width_of_hyperbolic_range_eV": 0.0, "absorption_of_a_small_sphere_in_water_um2_per_um3": {"400 to 700 nm": 17, "700 to 1350 nm": 2.1}, "mean_interband_ε2_from_800_to_2500_nm": 45}, "structure": {"cell": {"a": 8.458, "c": 4.326}, "sites": [["Mg", "4f", 0.3066, 0.3066, 0], ["Ag", "4g", 0.3629, 0.6371, 0], ["Ag", "8i", 0.0241, 0.6673, 0], ["Ga", "2a", 0, 0, 0]], "relaxed_in": "r²SCAN", "starting_structure": "a calculated one from the Alexandria database"}, "ground_state": {"method": "r²SCAN", "program": "dft", "energy_above_hull_meV_per_atom": 2, "magnetic_order": "none"}, "notes_on_the_results": {"notes": ["The free electrons' plasma energy is 6.38 eV (5.9 across c and 7.2 along c). The plasmon is given for light polarised along c, where the crystal conducts best. With the transitions between bands, the lowest plasmon lies at 8.07 eV, where that polarisation's ε₁ rises through zero and ε₂, with the free electrons' part, is 2.0. By axis, the lowest plasmons are: 7.86 eV across c and none under 8 eV along c.", "For light polarised along c, the ε₂ of the transitions between bands is already over 1 at 0.3 eV, the lowest energy that is looked at, so no onset is given. A clear window, in which it stays under 1 just above the plasmon, is looked for only where the plasmon lies under 5 eV.", "At 633 nm, depending on the polarisation, it reflects 77% across c and 72% along c, a contrast of 5 points.", "Between 0.5 and 5 eV, a small sphere of it in water absorbs with its most prominent peak at 4.09 eV, where its cross-section for each volume is 138 μm² per μm³ and ε is −3.7 + 3.0i for the polarisation that absorbs most. The sphere's plasmon needs ε₁ near −3.5 and a small ε₂.", "From 7.87 eV to 8 eV, the highest that is looked at, ε₁ is negative for one polarisation and positive for another. But to count as hyperbolic it has to be larger in size than ε₂ in both, and no such range is 0.05 eV wide. Within that stretch it comes nearest at 7.97 eV, where ε is 0.05 + 1.8i across c and −0.05 + 2.0i along c."]}, "run_times": {"this_property": ["r²SCAN single point with independent-particle optics (18 atoms, 192 k-points, 96-point k-mesh for the optics, 242 bands, k·p interpolation between the k-points): 2.1 min on 4 vCPUs (AMD EPYC)."]}}